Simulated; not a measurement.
{"material": "amorphous Al₀.₇Si₀.₃O₁.₆₅ on Si", "family": "amorphous insulators on silicon, germanium and other cubic channels", "design": {"channel": "Si", "host": "Al", "guest": "Si", "share": 0.3, "nitrogen": 0}, "what": "one periodic stack of amorphous Al₀.₇Si₀.₃O₁.₆₅ and Si(001), with two interfaces", "formula": "Al36O100Si103", "method": "A stack is periodic, with two abrupt interfaces on Si(001), and has no native oxide, interlayer, hydrogen or fixed charge. The insulator has just enough extra anions to take the electrons of the faces' cut bonds. The insulator was melted and quenched between the faces by the learned potential PET-MAD, with every mass set to 25 u, under restraints that keep the channel whole, its back bonds free of anions, the anions apart and the film unpolarised. Then r²SCAN relaxed it for up to about eight steps at one k-point, with the channel's inner planes held, and lined up the two sides by the potentials at their atoms. The insulator's edges are medians over 6 cells of the glass alone, which PET-MAD quenched and r²SCAN relaxed. They are from PBE0 with 1/ε∞ of exact exchange, in one snapshot of PET-MAD's zero-point and 300 K vibrations. The channel's edges are HSE06's at r²SCAN's lattice, with the valence edge raised as spin–orbit coupling raises r²SCAN's. The code is our DFT code, but for the channel's lattice and spin–orbit shift and the glass's ε∞, which are VASP's.", "check_against_measurements": {"summary": "This method failed its check, against internal photoemission from one group on 12 channels and photoemission from seven groups on silicon. Between channels, a change in the insulator's conduction edge over the channel's valence edge was 0.68 eV off (root mean square), where 0.5 was allowed and predicting no change gives 0.70. A change of insulator was 0.69 eV off for electrons, against 0.64, and 0.87 for holes, against 0.92. Without silica, both were about twice as far off as predicting no change. Against internal photoemission, the conduction edges of insulators other than silica lay 0.5 eV too low on silicon, on average, and 0.5 eV too high on germanium. Barriers for holes were 0.7 eV too high on average, and Al₂O₃'s and HfO₂'s on silicon 0.9 to 2.3 eV too high. Nine of the alloy channels weren't compared, SiGe among them. The channel's gap, which the barrier for electrons subtracts, is unchecked, as are the density, the permittivity and the bonds.", "properties": {}}, "caveats": ["The potential feels no long-range field, and it sets where the ions near the interface end up, and so the interface's dipole. Melting eight pairs again in r²SCAN moved their mean barriers by up to 0.7 eV, and the standard errors leave that out.", "A stack has a gap if r²SCAN gives it over 0.3 eV at its one k-point. The others are averaged in, and the mean is unsound if they are the majority.", "By our own rule, a cell is partly crystallised if its cations' strongest Bragg peak is over half a perfect crystal's. Glassy ones have 0.15 to 0.4 of it, and some lie between.", "The hybrid's gaps of these glasses can miss those of real films by about 2 eV either way. Silica's is 9.9 eV against a measured 8.9 (Afanas'ev and Stesmans, 2000)."], "why_null": "On silicon, melts by this potential put the conduction edges of Al₂O₃, AlN and ZrO₂ 0.9 to 1.7 eV below those from internal photoemission, so such melts' barriers are left null where the cations are mostly Al or mostly Zr.", "against_photoemission": "This very pair wasn't compared. In the check's Al₂O₃ on Si, the insulator's conduction edge over the channel's valence edge is 1.37 eV below the median of 4 series of measurements (whose values span 0.6 eV), and the barrier for holes is 1.87 eV above the median of 6 series of measurements (whose values span 1.0 eV). This design may miss by another amount.", "this_stack": {"electron_barrier_ev": null, "hole_barrier_ev": null, "r2scan_gap_at_one_k_point_ev": 0.911}, "mean_of_all_stacks": {"electron_barrier_ev": null, "hole_barrier_ev": null, "percent_with_a_gap": 100.0}, "partly_crystallised": false, "strongest_bragg_peak_of_the_cations": 0.252, "mean_atom_of_the_channel_faces": {"bonds_to_insulator_anions": 2.0, "bonds_to_insulator_cations": 0.0, "bonds_along_the_face": 0.0, "share_with_under_four_bonds": 0.0}, "largest_force_left_ev_angstrom": 0.117, "quench_ps": 13.8, "structure_from_learned_potential": {"lattice_angstrom": [[10.88, 0.0, 0.0], [0.0, 10.88, 0.0], [0.0, 0.0, 32.349]], "sites_fractional": [["Si", 0.9791, 0.9811, 0.4153], ["Si", 0.2813, 0.2767, 0.4246], ["Si", 0.0167, 0.5126, 0.4222], ["Si", 0.2115, 0.7282, 0.418], ["Si", 0.5311, 0.9909, 0.4246], ["Si", 0.7132, 0.2204, 0.4255], ["Si", 0.465, 0.5034, 0.4263], ["Si", 0.7811, 0.775, 0.4203], ["Si", 0.1296, 0.3721, 0.3807], ["Si", 0.3821, 0.1177, 0.3851], ["Si", 0.1183, 0.8727, 0.3746], ["Si", 0.3648, 0.6275, 0.3779], ["Si", 0.6136, 0.3786, 0.3854], ["Si", 0.8641, 0.1292, 0.3795], ["Si", 0.636, 0.8731, 0.3759], ["Si", 0.8761, 0.621, 0.3799], ["Si", 0.9993, 0.2498, 0.3383], ["Si", 0.2532, 0.0028, 0.3383], ["Si", 0.9951, 0.7445, 0.3349], ["Si", 0.247, 0.4978, 0.3359], ["Si", 0.4985, 0.2488, 0.3394], ["Si", 0.7519, 0.0027, 0.3346], ["Si", 0.4995, 0.7495, 0.3372], ["Si", 0.7447, 0.4959, 0.3395], ["Si", 0.125, 0.125, 0.2943], ["Si", 0.375, 0.375, 0.2943], ["Si", 0.125, 0.625, 0.2943], ["Si", 0.375, 0.875, 0.2943], ["Si", 0.625, 0.125, 0.2943], ["Si", 0.875, 0.375, 0.2943], ["Si", 0.625, 0.625, 0.2943], ["Si", 0.875, 0.875, 0.2943], ["Si", 0.0, 0.0, 0.2522], ["Si", 0.25, 0.25, 0.2522], ["Si", 0.0, 0.5, 0.2522], ["Si", 0.25, 0.75, 0.2522], ["Si", 0.5, 0.0, 0.2522], ["Si", 0.75, 0.25, 0.2522], ["Si", 0.5, 0.5, 0.2522], ["Si", 0.75, 0.75, 0.2522], ["Si", 0.125, 0.375, 0.2102], ["Si", 0.375, 0.125, 0.2102], ["Si", 0.125, 0.875, 0.2102], ["Si", 0.375, 0.625, 0.2102], ["Si", 0.625, 0.375, 0.2102], ["Si", 0.875, 0.125, 0.2102], ["Si", 0.625, 0.875, 0.2102], ["Si", 0.875, 0.625, 0.2102], ["Si", 0.0, 0.25, 0.1682], ["Si", 0.25, 0.0, 0.1682], ["Si", 0.0, 0.75, 0.1682], ["Si", 0.25, 0.5, 0.1682], ["Si", 0.5, 0.25, 0.1682], ["Si", 0.75, 0.0, 0.1682], ["Si", 0.5, 0.75, 0.1682], ["Si", 0.75, 0.5, 0.1682], ["Si", 0.125, 0.125, 0.1261], ["Si", 0.375, 0.375, 0.1261], ["Si", 0.125, 0.625, 0.1261], ["Si", 0.375, 0.875, 0.1261], ["Si", 0.625, 0.125, 0.1261], ["Si", 0.875, 0.375, 0.1261], ["Si", 0.625, 0.625, 0.1261], ["Si", 0.875, 0.875, 0.1261], ["Si", 0.0039, 0.9957, 0.0822], ["Si", 0.2464, 0.2589, 0.0851], ["Si", 0.9973, 0.5019, 0.0819], ["Si", 0.2548, 0.748, 0.0841], ["Si", 0.5038, 0.9944, 0.0872], ["Si", 0.755, 0.2513, 0.0844], ["Si", 0.4996, 0.4996, 0.0844], ["Si", 0.7568, 0.7488, 0.0821], ["Si", 0.1226, 0.3795, 0.0389], ["Si", 0.386, 0.1326, 0.0516], ["Si", 0.1456, 0.8767, 0.0401], ["Si", 0.3834, 0.6291, 0.041], ["Si", 0.6349, 0.3846, 0.044], ["Si", 0.8789, 0.1283, 0.0415], ["Si", 0.6271, 0.8779, 0.0433], ["Si", 0.8838, 0.6276, 0.0356], ["Si", 0.0275, 0.2234, 0.998], ["Si", 0.2588, 0.0377, 0.0052], ["Si", 0.0388, 0.7412, 0.9966], ["Si", 0.2379, 0.5246, 0.0009], ["Si", 0.5254, 0.2334, 0.0098], ["Si", 0.727, 0.0263, 0.0031], ["Si", 0.5224, 0.7442, 0.9986], ["Si", 0.7242, 0.5257, 0.9967], ["Al", 0.2725, 0.5703, 0.6203], ["Al", 0.6546, 0.7061, 0.7818], ["O", 0.7217, 0.8442, 0.5989], ["Al", 0.8323, 0.2938, 0.8397], ["O", 0.074, 0.1815, 0.768], ["O", 0.0089, 0.2261, 0.5047], ["O", 0.903, 0.5532, 0.5981], ["O", 0.6602, 0.8094, 0.7347], ["Al", 0.9009, 0.3348, 0.4913], ["Al", 0.427, 0.6017, 0.7034], ["Al", 0.5381, 0.3721, 0.7147], ["O", 0.7821, 0.9562, 0.9635], ["O", 0.9589, 0.2448, 0.8651], ["O", 0.1527, 0.8454, 0.8809], ["O", 0.5093, 0.455, 0.9147], ["O", 0.9221, 0.1691, 0.6997], ["O", 0.4914, 0.6039, 0.4629], ["O", 0.3925, 0.0793, 0.5442], ["Al", 0.8141, 0.7712, 0.7104], ["Si", 0.9204, 0.1606, 0.6516], ["Si", 0.3995, 0.3785, 0.9349], ["O", 0.1921, 0.22, 0.6202], ["Si", 0.7616, 0.4559, 0.7687], ["Si", 0.1283, 0.7223, 0.851], ["O", 0.6533, 0.6192, 0.6052], ["O", 0.7725, 0.2778, 0.4665], ["Si", 0.536, 0.1066, 0.5562], ["Al", 0.5022, 0.6017, 0.8662], ["O", 0.2183, 0.8425, 0.7499], ["Si", 0.6009, 0.1763, 0.8693], ["Al", 0.4654, 0.5101, 0.784], ["Al", 0.3372, 0.7744, 0.5878], ["O", 0.61, 0.9795, 0.5449], ["Si", 0.5942, 0.8534, 0.5692], ["Al", 0.3299, 0.7701, 0.7841], ["O", 0.6061, 0.4153, 0.7631], ["O", 0.137, 0.3659, 0.6892], ["O", 0.9638, 0.4556, 0.4642], ["Al", 0.0971, 0.7422, 0.7301], ["O", 0.4984, 0.2157, 0.8354], ["O", 0.615, 0.0584, 0.7732], ["Si", 0.2097, 0.9775, 0.8705], ["Al", 0.8578, 0.3964, 0.5934], ["O", 0.7516, 0.4523, 0.9544], ["Si", 0.5521, 0.862, 0.7017], ["Al", 0.4641, 0.0105, 0.7761], ["Al", 0.8946, 0.82, 0.7983], ["O", 0.7474, 0.6004, 0.7543], ["O", 0.8186, 0.8039, 0.9021], ["O", 0.2336, 0.9879, 0.5995], ["O", 0.3379, 0.0447, 0.9638], ["O", 0.1162, 0.6209, 0.4348], ["O", 0.5865, 0.2578, 0.6835], ["O", 0.6968, 0.2981, 0.8789], ["Al", 0.0552, 0.6411, 0.5888], ["O", 0.2841, 0.8488, 0.5414], ["O", 0.9827, 0.8192, 0.9593], ["O", 0.8446, 0.9683, 0.7906], ["Al", 0.7378, 0.957, 0.6402], ["O", 0.0238, 0.0477, 0.6364], ["O", 0.4385, 0.9316, 0.7235], ["O", 0.6718, 0.5749, 0.8798], ["O", 0.2031, 0.7135, 0.61], ["O", 0.7058, 0.342, 0.604], ["O", 0.4376, 0.3019, 0.9749], ["Si", 0.7413, 0.0684, 0.7993], ["Al", 0.2282, 0.6119, 0.9212], ["O", 0.2466, 0.6998, 0.8223], ["Si", 0.1098, 0.1381, 0.486], ["O", 0.8524, 0.8955, 0.6731], ["O", 0.341, 0.2852, 0.9007], ["O", 0.0565, 0.0395, 0.4535], ["O", 0.5744, 0.7385, 0.5356], ["O", 0.7156, 0.731, 0.4623], ["Al", 0.4337, 0.8191, 0.9064], ["O", 0.5489, 0.6266, 0.8117], ["O", 0.5575, 0.7693, 0.8781], ["O", 0.9579, 0.7696, 0.6089], ["O", 0.1156, 0.6129, 0.8852], ["O", 0.2445, 0.7904, 0.4625], ["O", 0.7541, 0.7626, 0.8193], ["Al", 0.2209, 0.4742, 0.7141], ["O", 0.4608, 0.8123, 0.96], ["O", 0.0881, 0.6712, 0.537], ["O", 0.3081, 0.5522, 0.6718], ["O", 0.3983, 0.6138, 0.5874], ["O", 0.1362, 0.1217, 0.0017], ["O", 0.7993, 0.4354, 0.8164], ["Al", 0.3647, 0.1078, 0.9156], ["O", 0.0956, 0.8105, 0.6819], ["O", 0.4327, 0.8787, 0.8026], ["O", 0.555, 0.5104, 0.6857], ["O", 0.5481, 0.1299, 0.6054], ["Al", 0.2755, 0.9715, 0.7229], ["O", 0.3858, 0.4335, 0.7362], ["O", 0.6103, 0.9535, 0.6698], ["O", 0.4159, 0.4658, 0.8353], ["O", 0.183, 0.0983, 0.8997], ["Si", 0.8848, 0.9012, 0.931], ["O", 0.7752, 0.6737, 0.668], ["Si", 0.1824, 0.0816, 0.6347], ["O", 0.4743, 0.8491, 0.5984], ["O", 0.224, 0.2141, 0.4666], ["O", 0.5276, 0.13, 0.9093], ["Al", 0.0194, 0.1583, 0.9044], ["O", 0.9536, 0.2939, 0.6267], ["O", 0.953, 0.0135, 0.9101], ["Al", 0.5633, 0.7435, 0.476], ["Al", 0.6402, 0.2233, 0.6352], ["Al", 0.7137, 0.7322, 0.8718], ["Al", 0.1139, 0.3497, 0.6375], ["O", 0.1797, 0.0232, 0.824], ["Al", 0.6254, 0.6242, 0.6581], ["Al", 0.5465, 0.5946, 0.5638], ["O", 0.4129, 0.6558, 0.7536], ["O", 0.1537, 0.6382, 0.9748], ["Si", 0.195, 0.1444, 0.7931], ["O", 0.2885, 0.4771, 0.9513], ["O", 0.856, 0.3804, 0.74], ["Al", 0.9306, 0.237, 0.749], ["O", 0.6204, 0.1068, 0.4392], ["O", 0.7002, 0.0822, 0.8484], ["O", 0.1591, 0.0479, 0.5234], ["O", 0.9358, 0.7715, 0.7461], ["O", 0.3718, 0.3898, 0.4408], ["O", 0.6235, 0.6362, 0.9871], ["Al", 0.6742, 0.4396, 0.9077], ["O", 0.5813, 0.4711, 0.5364], ["O", 0.1496, 0.5947, 0.7376], ["Al", 0.668, 0.346, 0.5453], ["O", 0.3564, 0.9581, 0.8866], ["O", 0.1399, 0.4862, 0.6079], ["O", 0.5042, 0.8887, 0.4608], ["O", 0.0035, 0.2461, 0.9502], ["O", 0.2509, 0.2592, 0.8173], ["O", 0.2327, 0.0431, 0.6786], ["O", 0.8178, 0.1991, 0.7915], ["O", 0.3111, 0.0852, 0.7626], ["O", 0.3657, 0.6668, 0.9], ["Si", 0.271, 0.0014, 0.5505], ["Al", 0.3732, 0.3123, 0.8446], ["Al", 0.8117, 0.6893, 0.612], ["O", 0.0079, 0.7526, 0.8257], ["Al", 0.1818, 0.7596, 0.5088], ["O", 0.625, 0.1336, 0.9919], ["O", 0.7841, 0.1153, 0.6344], ["O", 0.886, 0.8767, 0.4346], ["Al", 0.998, 0.8745, 0.6486], ["O", 0.5957, 0.2144, 0.5308], ["O", 0.8327, 0.369, 0.5404], ["O", 0.5091, 0.7318, 0.6785]]}, "structure_after_r2scan": {"lattice_angstrom": [[10.88, 0.0, 0.0], [0.0, 10.88, 0.0], [0.0, 0.0, 32.349]], "sites_fractional": [["Si", 0.976, 0.9803, 0.4143], ["Si", 0.2797, 0.2732, 0.4227], ["Si", 0.0149, 0.5108, 0.4199], ["Si", 0.2103, 0.7267, 0.4164], ["Si", 0.5312, 0.9897, 0.4224], ["Si", 0.7127, 0.2194, 0.4237], ["Si", 0.4637, 0.4994, 0.4238], ["Si", 0.7793, 0.7719, 0.4185], ["Si", 0.1288, 0.3699, 0.3799], ["Si", 0.3816, 0.1156, 0.3845], ["Si", 0.1181, 0.8743, 0.3745], ["Si", 0.364, 0.6269, 0.377], ["Si", 0.6134, 0.3773, 0.3847], ["Si", 0.8637, 0.1289, 0.3789], ["Si", 0.6355, 0.8707, 0.3747], ["Si", 0.8749, 0.6192, 0.3787], ["Si", 0.9987, 0.2488, 0.3376], ["Si", 0.2529, 0.0025, 0.3377], ["Si", 0.9952, 0.7447, 0.3347], ["Si", 0.2459, 0.497, 0.3353], ["Si", 0.4979, 0.2477, 0.3389], ["Si", 0.7515, 0.002, 0.3341], ["Si", 0.4985, 0.7484, 0.3364], ["Si", 0.7439, 0.4947, 0.3386], ["Si", 0.125, 0.125, 0.2943], ["Si", 0.375, 0.375, 0.2943], ["Si", 0.125, 0.625, 0.2943], ["Si", 0.375, 0.875, 0.2943], ["Si", 0.625, 0.125, 0.2943], ["Si", 0.875, 0.375, 0.2943], ["Si", 0.625, 0.625, 0.2943], ["Si", 0.875, 0.875, 0.2943], ["Si", 0.0, 0.0, 0.2522], ["Si", 0.25, 0.25, 0.2522], ["Si", 0.0, 0.5, 0.2522], ["Si", 0.25, 0.75, 0.2522], ["Si", 0.5, 0.0, 0.2522], ["Si", 0.75, 0.25, 0.2522], ["Si", 0.5, 0.5, 0.2522], ["Si", 0.75, 0.75, 0.2522], ["Si", 0.125, 0.375, 0.2102], ["Si", 0.375, 0.125, 0.2102], ["Si", 0.125, 0.875, 0.2102], ["Si", 0.375, 0.625, 0.2102], ["Si", 0.625, 0.375, 0.2102], ["Si", 0.875, 0.125, 0.2102], ["Si", 0.625, 0.875, 0.2102], ["Si", 0.875, 0.625, 0.2102], ["Si", 0.0, 0.25, 0.1682], ["Si", 0.25, 0.0, 0.1682], ["Si", 0.0, 0.75, 0.1682], ["Si", 0.25, 0.5, 0.1682], ["Si", 0.5, 0.25, 0.1682], ["Si", 0.75, 0.0, 0.1682], ["Si", 0.5, 0.75, 0.1682], ["Si", 0.75, 0.5, 0.1682], ["Si", 0.125, 0.125, 0.1261], ["Si", 0.375, 0.375, 0.1261], ["Si", 0.125, 0.625, 0.1261], ["Si", 0.375, 0.875, 0.1261], ["Si", 0.625, 0.125, 0.1261], ["Si", 0.875, 0.375, 0.1261], ["Si", 0.625, 0.625, 0.1261], ["Si", 0.875, 0.875, 0.1261], ["Si", 0.0015, 0.9971, 0.0821], ["Si", 0.2465, 0.2582, 0.0849], ["Si", 0.9962, 0.5021, 0.0819], ["Si", 0.2527, 0.7488, 0.0837], ["Si", 0.5023, 0.9951, 0.0868], ["Si", 0.7536, 0.2516, 0.0839], ["Si", 0.4983, 0.4997, 0.0842], ["Si", 0.755, 0.7491, 0.0818], ["Si", 0.1187, 0.3764, 0.0386], ["Si", 0.3811, 0.1297, 0.0503], ["Si", 0.139, 0.8758, 0.0397], ["Si", 0.3807, 0.6287, 0.0402], ["Si", 0.6301, 0.3823, 0.0432], ["Si", 0.8754, 0.1266, 0.0404], ["Si", 0.6237, 0.8766, 0.0426], ["Si", 0.8789, 0.6243, 0.0348], ["Si", 0.0226, 0.2225, 0.9971], ["Si", 0.2511, 0.0342, 0.0047], ["Si", 0.0306, 0.7408, 0.9963], ["Si", 0.2316, 0.5244, 0.0014], ["Si", 0.5214, 0.2303, 0.0087], ["Si", 0.722, 0.025, 0.0022], ["Si", 0.5203, 0.7413, 0.9979], ["Si", 0.7187, 0.5224, 0.9955], ["Al", 0.2624, 0.568, 0.6189], ["Al", 0.6437, 0.6989, 0.7813], ["O", 0.7118, 0.8409, 0.5978], ["Al", 0.8194, 0.2882, 0.8394], ["O", 0.0612, 0.1742, 0.7665], ["O", 0.0072, 0.2314, 0.5034], ["O", 0.893, 0.5508, 0.5973], ["O", 0.6497, 0.8049, 0.7338], ["Al", 0.8965, 0.3373, 0.4899], ["Al", 0.4161, 0.6013, 0.7022], ["Al", 0.5244, 0.3695, 0.7134], ["O", 0.7729, 0.9534, 0.9618], ["O", 0.9463, 0.2394, 0.8644], ["O", 0.1378, 0.8423, 0.8786], ["O", 0.496, 0.452, 0.9122], ["O", 0.9119, 0.166, 0.6984], ["O", 0.4913, 0.5999, 0.4605], ["O", 0.3866, 0.0737, 0.543], ["Al", 0.8037, 0.7728, 0.7091], ["Si", 0.911, 0.1572, 0.6503], ["Si", 0.3887, 0.3746, 0.9342], ["O", 0.1827, 0.218, 0.6198], ["Si", 0.747, 0.4486, 0.7679], ["Si", 0.1202, 0.7168, 0.8498], ["O", 0.6436, 0.6156, 0.6046], ["O", 0.7684, 0.2773, 0.4655], ["Si", 0.5302, 0.101, 0.5544], ["Al", 0.49, 0.5978, 0.8662], ["O", 0.2087, 0.8392, 0.7489], ["Si", 0.5855, 0.1712, 0.8677], ["Al", 0.4509, 0.5058, 0.7833], ["Al", 0.3271, 0.7728, 0.5868], ["O", 0.6044, 0.9745, 0.5427], ["Si", 0.5857, 0.8494, 0.5673], ["Al", 0.3214, 0.7683, 0.7834], ["O", 0.5922, 0.4093, 0.7621], ["O", 0.1274, 0.3642, 0.688], ["O", 0.9577, 0.4569, 0.4619], ["Al", 0.086, 0.7395, 0.7299], ["O", 0.4814, 0.2071, 0.8333], ["O", 0.6055, 0.056, 0.7706], ["Si", 0.1977, 0.9737, 0.8697], ["Al", 0.8473, 0.3944, 0.5922], ["O", 0.7412, 0.4472, 0.9528], ["Si", 0.542, 0.8601, 0.7012], ["Al", 0.4536, 0.0121, 0.7759], ["Al", 0.884, 0.8128, 0.798], ["O", 0.7335, 0.5926, 0.7534], ["O", 0.8101, 0.8034, 0.8997], ["O", 0.2259, 0.9867, 0.5986], ["O", 0.3288, 0.0322, 0.9627], ["O", 0.1144, 0.6192, 0.4325], ["O", 0.5724, 0.2576, 0.681], ["O", 0.6805, 0.2936, 0.8765], ["Al", 0.0454, 0.639, 0.5875], ["O", 0.273, 0.847, 0.5405], ["O", 0.9754, 0.8131, 0.9571], ["O", 0.8308, 0.9606, 0.7899], ["Al", 0.7272, 0.9546, 0.6388], ["O", 0.0147, 0.045, 0.6351], ["O", 0.4282, 0.9307, 0.7222], ["O", 0.6604, 0.5703, 0.8784], ["O", 0.1936, 0.7116, 0.6092], ["O", 0.6972, 0.3373, 0.6024], ["O", 0.4335, 0.2952, 0.9725], ["Si", 0.7294, 0.0628, 0.7983], ["Al", 0.2171, 0.6081, 0.9212], ["O", 0.2405, 0.6967, 0.8216], ["Si", 0.1051, 0.1394, 0.4849], ["O", 0.843, 0.8942, 0.6714], ["O", 0.329, 0.2821, 0.8998], ["O", 0.0478, 0.0394, 0.4538], ["O", 0.5681, 0.7341, 0.534], ["O", 0.7137, 0.7279, 0.4606], ["Al", 0.4249, 0.8152, 0.9061], ["O", 0.5353, 0.6213, 0.8107], ["O", 0.5462, 0.7655, 0.8761], ["O", 0.9483, 0.767, 0.6076], ["O", 0.1078, 0.6078, 0.8838], ["O", 0.2431, 0.7859, 0.4618], ["O", 0.7444, 0.7537, 0.8185], ["Al", 0.211, 0.4717, 0.7133], ["O", 0.4597, 0.808, 0.9585], ["O", 0.0818, 0.6672, 0.5359], ["O", 0.2976, 0.5509, 0.6706], ["O", 0.388, 0.612, 0.5858], ["O", 0.1324, 0.121, 0.9961], ["O", 0.7871, 0.428, 0.8152], ["Al", 0.3514, 0.1016, 0.9156], ["O", 0.084, 0.805, 0.6813], ["O", 0.4243, 0.8777, 0.8006], ["O", 0.5432, 0.509, 0.685], ["O", 0.5426, 0.1232, 0.6037], ["Al", 0.2658, 0.9688, 0.7223], ["O", 0.3733, 0.4302, 0.735], ["O", 0.6016, 0.9499, 0.6691], ["O", 0.4011, 0.4597, 0.8337], ["O", 0.1729, 0.0957, 0.8983], ["Si", 0.8763, 0.8975, 0.9303], ["O", 0.7652, 0.6731, 0.6671], ["Si", 0.1732, 0.0793, 0.6339], ["O", 0.4646, 0.8473, 0.596], ["O", 0.221, 0.2101, 0.4645], ["O", 0.513, 0.1238, 0.9073], ["Al", 0.008, 0.1561, 0.9046], ["O", 0.9438, 0.2904, 0.6255], ["O", 0.9443, 0.0097, 0.9087], ["Al", 0.5608, 0.7406, 0.4734], ["Al", 0.6306, 0.2201, 0.6336], ["Al", 0.7025, 0.7278, 0.8716], ["Al", 0.1035, 0.3478, 0.6365], ["O", 0.1688, 0.0196, 0.8228], ["Al", 0.6159, 0.6216, 0.6576], ["Al", 0.5379, 0.5911, 0.5627], ["O", 0.4018, 0.6536, 0.7522], ["O", 0.1465, 0.6373, 0.9742], ["Si", 0.1825, 0.1409, 0.7924], ["O", 0.2796, 0.4736, 0.9508], ["O", 0.8397, 0.3723, 0.7386], ["Al", 0.9177, 0.231, 0.7482], ["O", 0.622, 0.104, 0.4372], ["O", 0.6842, 0.0766, 0.8467], ["O", 0.1529, 0.0514, 0.5231], ["O", 0.9236, 0.7688, 0.7449], ["O", 0.37, 0.3864, 0.4387], ["O", 0.6206, 0.6341, 0.984], ["Al", 0.6614, 0.4359, 0.907], ["O", 0.5702, 0.465, 0.5364], ["O", 0.1389, 0.5921, 0.7365], ["Al", 0.6614, 0.3418, 0.5428], ["O", 0.3439, 0.9521, 0.8851], ["O", 0.1296, 0.484, 0.6068], ["O", 0.5034, 0.8871, 0.4587], ["O", 0.9932, 0.2473, 0.9493], ["O", 0.2363, 0.2578, 0.8156], ["O", 0.2218, 0.0386, 0.6777], ["O", 0.8072, 0.1925, 0.7909], ["O", 0.2999, 0.0838, 0.7617], ["O", 0.3541, 0.6638, 0.8991], ["Si", 0.263, 0.9996, 0.5495], ["Al", 0.3581, 0.3074, 0.8442], ["Al", 0.8021, 0.6863, 0.6112], ["O", 0.0028, 0.7431, 0.822], ["Al", 0.175, 0.7544, 0.5072], ["O", 0.6203, 0.1318, 0.9892], ["O", 0.7754, 0.1119, 0.633], ["O", 0.8833, 0.8744, 0.4325], ["Al", 0.9889, 0.8706, 0.6476], ["O", 0.5887, 0.2097, 0.5291], ["O", 0.8254, 0.3693, 0.5391], ["O", 0.4987, 0.7307, 0.6772]]}, "definitions": "The barrier for holes is the channel's valence edge less the insulator's, and that for electrons is the insulator's conduction edge less the channel's. By our own rule, the glass's valence edge passes over one filled level for every 20 anions, which in oxides usually puts it 0.2 to 0.7 eV under the highest, and with nitrogen can put it further. Its conduction edge passes over up to as many empty levels that are spread over fewer than ten atoms.", "run_times": ["r²SCAN and HSE06 on the channel's crystal in our DFT code (8 atoms): 26 s on 16 vCPUs (Intel Xeon).", "melt, quench and vibrations of the glass with PET-MAD, 6 runs (122 atoms): 1,939 to 2,261 s each on 4 vCPUs (AMD EPYC, Intel Xeon).", "r²SCAN relaxation of the glass in our DFT code, 6 runs (122 atoms): 97 to 336 s each on 16 vCPUs (AMD EPYC, Intel Xeon).", "levels of the glass in our DFT code, once with HSE06 and twice with dielectric-dependent PBE0, 6 runs (122 atoms): 254 to 381 s each on 16 vCPUs (Intel Xeon).", "melt and quench of the insulator on the channel with PET-MAD, 10 runs (239 atoms): 559 to 1,452 s each on 16 vCPUs (AMD EPYC, Intel Xeon).", "r²SCAN relaxation of the stack in our DFT code, 10 runs (239 atoms): 75 to 259 s each on 16 vCPUs (AMD EPYC, Intel Xeon)."]}